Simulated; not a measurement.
{"formula": "CeCu2In", "space_group": "Fm-3m", "property": "phonon-limited electrical resistivity", "method": {"name": "An attempt at harmonic phonons and their coupling to each spin's electrons by linear response in PBEsol, without spin–orbit coupling, and then at the Boltzmann equation with the spins held as they came out, whose result our own script scales to the converged plasma energies", "program": "dft"}, "notes": ["Magnons and disorder of the spins are left out. They add to the resistivity and mix the two spins' currents, the more so the nearer the ordering temperature is, which isn't calculated here. PBEsol treats the f electrons of Ce as ordinary band electrons, which is wrong where they are nearly localised. Spin–orbit coupling, which mixes the spins, is left out too, and may matter with Ce.", "These numbers are for spins that are held in order, which can itself make directions differ. If the real crystal orders only below 300 K, or not at all, then at 300 K its current isn't polarised, and any disordered moments may scatter more than the phonons do.", "It's in PBEsol since we don't run r²SCAN's linear response on magnets.", "The remaining notes are on the crystal's structure and ground state.", "r²SCAN leaves the 4f electron of trivalent Ce at the Fermi level, which can make an insulator a metal. A partly filled 4f shell has several states in r²SCAN, and a calculation can end in one that is up to 0.1 eV per atom above the lowest.", "r²SCAN can give a metal moments that are too large, or that the real one lacks, and can choose the wrong order."], "caution": "Some of these results are doubtful; see the notes after them.", "values": {"resistivity_300K_microohm_cm": null}, "structure": {"cell": {"a": 6.743}, "sites": [["Ce", "4a", 0, 0, 0], ["Cu", "8c", 0.25, 0.25, 0.25], ["In", "4b", 0.5, 0.5, 0.5]], "relaxed_in": "r²SCAN", "starting_structure": "a measured one from the Crystallography Open Database"}, "ground_state": {"method": "r²SCAN", "program": "dft", "energy_above_hull_meV_per_atom": 32, "magnetic_order": "ferromagnetic", "kind_of_order_is_decided_in_this_method": false}, "notes_on_the_results": {"notes": ["No value is given. PBEsol loses or turns 66% of its moments, so the response would be of another state than the ground state's. Either state may be the real one.", "Its moments change by 65% with the smearing and k-points of the linear response, so they are too fragile for it. The run's numbers follow all the same. They may be far off.", "The DFT code relaxed the crystal again in PBEsol, starting from the ground state's magnetic order, where its volume is 4.7% smaller. The moments within its atoms' spheres are 66% below the ground state's, and its net moment is 0.31 μB per formula unit, against the ground state's 0.87. Linear response gave its harmonic phonons and their coupling to each spin's electrons, on a mesh that stands for a supercell 14 Å wide.", "With the spins held as they came out, the Boltzmann equation gives a perfect crystal 20.4 μΩ cm from phonons at 300 K. The mean free path, weighted by the current, is 7.70 nm.", "Carriers, in PBEsol: those of the majority spin have a plasma energy of 1.96 eV and 0.68 states per eV per atom, with λ = 0.13 and λ_tr = 0.17. Those of the minority have a plasma energy of 2.61 eV and 0.27 states per eV per atom, with λ = 0.19 and λ_tr = 0.21. λ_tr counts each collision by how much it turns the current.", "By Ziman's formula, each spin's conductivity goes as its plasma energy squared over λ_tr. If only phonons scatter, and no collision flips a spin, the current's spin polarisation is then −18%.", "By Drude's formula, the resistivity is scaled from the plasma energies on the Fermi surface's mesh to the converged ones. On half as many points along each axis of that mesh, it differs by under 1%. For any spin that carries much of the current, the full mesh's density of states is within 3% of the converged one. The phonons' own mesh wasn't refined. The phonons were calculated directly at none of the wavevectors that would double the primitive cell, so an instability there could be missed.", "The remaining notes are on the crystal's structure and ground state.", "The magnetic order is undecided, since the lowest states are too close to rank with confidence."], "on_the_method": {"known_error": "It leaves out magnons and disorder of the spins, and in our tests it gave 0.24 to 0.79 times the measured resistivities of seven magnets that are ordered at 300 K, and Fe's current a polarisation of 21%, against 77% measured in a film (arXiv:2412.20531), but no crystal in those tests has f electrons among its bands. Those runs had passed the checks that this one failed."}}, "run_times": {"this_property": ["PBEsol single point (4 atoms, 5×5×5 k-mesh, spin-polarised): 5 s on 4 vCPUs (Intel Xeon).", "PBEsol relaxation, 3 runs (4 atoms): from 11 s (8×8×8 k-mesh, 5 steps) to 23 s (14×14×14 k-mesh, spin-polarised, 4 steps) on 4 vCPUs (Intel Xeon), summing to 47 s.", "PBEsol DFPT electron–phonon coupling with its ground state and Boltzmann resistivity (4 atoms, 9×9×9 k-mesh, 3×3×3 q-mesh, 22×22×22 fine k- and q-mesh, spin-polarised): 16 min on 16 vCPUs (Intel Xeon).", "Together these used 4.3 vCPU-hours."]}}